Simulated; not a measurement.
{"formula": "Ag2GeS3", "space_group": "Cmc2_1", "property": "point defect", "of": {"defect": "S vacancy", "site": ["S", "8b", 0.1565, 0.1956, 0.3889]}, "method": {"name": "r²SCAN supercell at one k-point, searched from several starting structures in PBEsol, corrected for its size, and set against HSE06's band edges", "program": "VASP 6.6.1, with our DFT code for the band edges and the permittivity, and pydefect 0.10.1 for the correction", "known_error": "Seven anion vacancies' levels were 0.6 eV from measured ones on average; formation energies were 0.5 eV off for Schottky and Frenkel pairs, nearly all in halides, and a like calculation of neutral oxygen vacancies was 0.8 eV off."}, "notes": ["The remaining notes are on the crystal's structure and ground state.", "r²SCAN puts Cu's and Ag's filled d levels too high, so such a compound's gap is typically 0.6 to 1.1 eV too narrow, and can close."], "caution": "Some of these results are doubtful; see the notes after them.", "structure": {"cell": {"a": 11.814, "b": 7.04, "c": 6.451}, "sites": [["Ag", "8b", 0.1549, 0.1475, 0], ["Ge", "4a", 0, 0.3407, 0.4713], ["S", "4a", 0, 0.3592, 0.8348], ["S", "8b", 0.1565, 0.1956, 0.3889]], "relaxed_in": "r²SCAN", "starting_structure": "a calculated one from the Materials Project"}, "values": {"host_band_gap_eV": 1.64, "stable_charges": [0], "further_charges_may_be_stable": true, "transition_levels": [], "formation_energy_with_fermi_level_at_valence_band_top_eV": {"0": 0.84}, "formation_energy_with_fermi_level_in_mid_gap_eV": 0.84, "growth_for_these_energies": {"favours_the_defect": "most", "chemical_potentials_from_elements_at_0_K_eV": {"S": -0.57}, "in_equilibrium_with": ["elemental Ag", "solid GeS₂ from the Materials Project"]}, "opposite_growth": {"chemical_potentials_from_elements_at_0_K_eV": {"S": 0.0}, "in_equilibrium_with": ["elemental S"], "adds_to_formation_energy_eV": 0.57}}, "ground_state": {"method": "r²SCAN", "program": "our DFT code", "energy_above_hull_meV_per_atom": 5, "magnetic_order": "none"}, "notes_on_the_results": {"notes": ["Charges from +2 to 0 were calculated, in a supercell of 48 atoms whose images lie 9.5 Å apart. There, at one mean-value k-point, away from Γ, VASP relaxed seven defect structures with PBEsol, and then, with r²SCAN, the best at each charge that the defect held. A relaxation stops, often at its first step in the second functional, once it is predicted to gain under 4 meV more in the first or 8 meV in the second, and that gain is counted. One that runs out of steps may have up to 50 meV left. The size correction (after Kumagai and Oba) uses a static permittivity of 9.7 to 11.6 by axis. Of two sites it is on the one that is lowest at a charge of +2, by 0.69 eV in PBEsol. Its other charges were started only there, and on another site its levels may differ.", "Aligned by the mean electrostatic potential, HSE06's valence-band top lies 0.50 eV below r²SCAN's, and its conduction-band bottom 0.21 eV above r²SCAN's, whose gap is 0.93 eV with the supercell's settings. Unless it is said below, a deep level stays put while those edges move, so its depth changes by that edge's shift.", "The defect is neutral at every Fermi level, with no level in the gap.", "At a charge of 0, its nearest Ge (at first 2.18 Å away) moves about 0.45 Å inwards, and its 3 nearest Ag (at first 2.52 to 2.59 Å away) move by 0.5 to 0.8 Å outwards.", "No run was made at a negative charge, since the search stops where PBEsol shows no level of the defect's own for more electrons, so such a state isn't ruled out.", "The remaining notes are on the crystal's structure and ground state.", "The crystal lies 5 meV per atom above another structure of this formula, one from our own calculations in space group Cc."]}, "run_times": {"this_property": ["Our DFT code, r²SCAN single point (12 atoms, 36 k-points): 9 s on 4 vCPUs (AMD EPYC).", "Our DFT code, HSE06 single point with band energies (12 atoms, 64 k-points, bands at 1 k-point): 72 s on 16 vCPUs (AMD EPYC).", "Our DFT code, r²SCAN single point with band energies (12 atoms, 105 k-points, bands at 4 k-points): 18 s on 4 vCPUs (AMD EPYC).", "Our DFT code, r²SCAN DFPT Γ-point phonons, permittivity and Born charges with their ground state (12 atoms, 96 k-points, further k-points of its own for the field's response): 1.7 min on 16 vCPUs (AMD EPYC).", "pydefect, finite-size charge corrections, 4 runs: 2 s each on 4 vCPUs (Intel Xeon), summing to 8 s.", "Its runs, timed or not, include those on the perfect crystal, and any on an element, but not those behind its hull of competing phases."]}}